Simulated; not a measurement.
{"formula": "PrP3O9", "space_group": "C222_1", "property": "Raman spectrum", "method": {"name": "harmonic modes at Γ, from force constants, Born charges and Raman tensors by perturbation theory in r²SCAN, with Placzek's formula for a powder's areas at 532 nm and 300 K, off resonance", "program": "Our DFT code, with our own scripts for the modes, their symmetries and their areas", "known_error": "In our tests on 40 insulators, half of 110 measured Raman lines were met within 1.4%, and nine in ten within 7%; the line of largest area was the one that is measured strongest in 8 of 10 crystals (whose spectra we took from memory), and no efficiency was set against a measured one."}, "notes": ["Strongest means of largest area. Widths aren't calculated, and a narrow line may stand taller.", "Only a few kinds of bond are examined in naming a mode's motion, so it may also stretch others.", "Our tests of these vibrations against measurement had no crystal with a partly filled 4f shell in the core.", "Stability away from Γ wasn't calculated.", "The remaining notes are on the crystal's structure and ground state.", "Pr is calculated as trivalent, with its 4f electrons held in the core, so their moment and levels are left out. Its PAW file is pslibrary's, regenerated with an added f projector that was set by agreement with VASP.", "Pr's filled 4f level can really lie above the anions' bands, and narrow the gap greatly.", "The gap in r²SCAN is usually too narrow, unless a real 4f level lies inside it."], "caution": "The crystal's structure or ground state is in some doubt; see the notes after the results.", "values": {"lines_allowed_by_symmetry": 75, "strongest_line_cm-1": 1201, "strongest_line_percent_of_area": 18, "strongest_line_efficiency_1e-9_per_cm_per_sr": 39, "total_efficiency_1e-9_per_cm_per_sr": 210, "lines": [{"frequency_cm-1": 40, "symmetry": "B2", "area_percent_of_strongest": null, "kinetic_energy_and_motion": "O 92%"}, {"frequency_cm-1": 42, "symmetry": "B1", "area_percent_of_strongest": null, "kinetic_energy_and_motion": "O 48%, Pr 31%, P 21%"}, {"frequency_cm-1": 49, "symmetry": "B1", "area_percent_of_strongest": null, "kinetic_energy_and_motion": "O 88%"}, {"frequency_cm-1": 59, "symmetry": "B3", "area_percent_of_strongest": 1, "kinetic_energy_and_motion": "O 70%, P 30%"}, {"frequency_cm-1": 84, "symmetry": "A", "area_percent_of_strongest": 12, "kinetic_energy_and_motion": "Pr 51%, O 32%, P 16%"}, {"frequency_cm-1": 89, "symmetry": "B1", "area_percent_of_strongest": "<1", "kinetic_energy_and_motion": "O 66%, P 20%"}, {"frequency_cm-1": 105, "symmetry": "B1", "area_percent_of_strongest": 1, "kinetic_energy_and_motion": "O 41%, Pr 39%, P 19%"}, {"frequency_cm-1": 108, "symmetry": "B2", "area_percent_of_strongest": 2, "kinetic_energy_and_motion": "Pr 73%, O 18%"}, {"frequency_cm-1": 125, "symmetry": "B3", "area_percent_of_strongest": "<1", "kinetic_energy_and_motion": "O 79%"}, {"frequency_cm-1": 126, "symmetry": "B1", "area_percent_of_strongest": 1, "kinetic_energy_and_motion": "O 71%, Pr 17%"}, {"frequency_cm-1": 141, "symmetry": "B2", "area_percent_of_strongest": 4, "kinetic_energy_and_motion": "O 54%, Pr 26%, P 20%"}, {"frequency_cm-1": 151, "symmetry": "A", "area_percent_of_strongest": 7, "kinetic_energy_and_motion": "O 54%, Pr 29%, P 18%"}, {"frequency_cm-1": 156, "symmetry": "A", "area_percent_of_strongest": 6, "kinetic_energy_and_motion": "O 90%"}, {"frequency_cm-1": 163, "symmetry": "B2", "area_percent_of_strongest": "<1", "kinetic_energy_and_motion": "O 91%"}, {"frequency_cm-1": 169, "symmetry": "B3", "area_percent_of_strongest": "<1", "kinetic_energy_and_motion": "O 61%, Pr 28%"}, {"frequency_cm-1": 199, "symmetry": "B1", "area_percent_of_strongest": "<1", "kinetic_energy_and_motion": "O 57%, Pr 35%"}, {"frequency_cm-1": 208, "symmetry": "B2", "area_percent_of_strongest": 6, "kinetic_energy_and_motion": "O 59%, Pr 32%"}, {"frequency_cm-1": 222, "symmetry": "B1", "area_percent_of_strongest": 1, "kinetic_energy_and_motion": "O 73%"}, {"frequency_cm-1": 222, "symmetry": "B3", "area_percent_of_strongest": 2, "kinetic_energy_and_motion": "O 77%, Pr 19%"}, {"frequency_cm-1": 223, "symmetry": "B2", "area_percent_of_strongest": 8, "kinetic_energy_and_motion": "O 61%, Pr 23%, P 15%"}, {"frequency_cm-1": 229, "symmetry": "A", "area_percent_of_strongest": 5, "kinetic_energy_and_motion": "O 77%"}, {"frequency_cm-1": 241, "symmetry": "A", "area_percent_of_strongest": 6, "kinetic_energy_and_motion": "O 82%, P 15%"}, {"frequency_cm-1": 268, "symmetry": "B3", "area_percent_of_strongest": 5, "kinetic_energy_and_motion": "O 96%"}, {"frequency_cm-1": 274, "symmetry": "B1", "area_percent_of_strongest": 1, "kinetic_energy_and_motion": "O 86%"}, {"frequency_cm-1": 276, "symmetry": "B2", "area_percent_of_strongest": 1, "kinetic_energy_and_motion": "O 75%, P 23%"}, {"frequency_cm-1": 287, "symmetry": "A", "area_percent_of_strongest": 31, "kinetic_energy_and_motion": "O 90%"}, {"frequency_cm-1": 292, "symmetry": "B3", "area_percent_of_strongest": "<1", "kinetic_energy_and_motion": "O 80%, P 20%"}, {"frequency_cm-1": 320, "symmetry": "B2", "area_percent_of_strongest": 2, "kinetic_energy_and_motion": "O 90%"}, {"frequency_cm-1": 337, "symmetry": "A", "area_percent_of_strongest": 22, "kinetic_energy_and_motion": "O 88%"}, {"frequency_cm-1": 340, "symmetry": "B1", "area_percent_of_strongest": 14, "kinetic_energy_and_motion": "O 88%"}, {"frequency_cm-1": 342, "symmetry": "B3", "area_percent_of_strongest": "<1", "kinetic_energy_and_motion": "O 85%, P 15%"}, {"frequency_cm-1": 352, "symmetry": "B3", "area_percent_of_strongest": "<1", "kinetic_energy_and_motion": "O 92%"}, {"frequency_cm-1": 355, "symmetry": "A", "area_percent_of_strongest": 26, "kinetic_energy_and_motion": "O 86%"}, {"frequency_cm-1": 362, "symmetry": "B2", "area_percent_of_strongest": "<1", "kinetic_energy_and_motion": "O 91%"}, {"frequency_cm-1": 378, "symmetry": "B1", "area_percent_of_strongest": "<1", "kinetic_energy_and_motion": "O 87%"}, {"frequency_cm-1": 402, "symmetry": "B2", "area_percent_of_strongest": "<1", "kinetic_energy_and_motion": "O 85%"}, {"frequency_cm-1": 434, "symmetry": "A", "area_percent_of_strongest": 1, "kinetic_energy_and_motion": "O 95%"}, {"frequency_cm-1": 450, "symmetry": "B1", "area_percent_of_strongest": "<1", "kinetic_energy_and_motion": "O 57%, P 43%"}, {"frequency_cm-1": 461, "symmetry": "B1", "area_percent_of_strongest": 1, "kinetic_energy_and_motion": "O 62%, P 36%"}, {"frequency_cm-1": 462, "symmetry": "B2", "area_percent_of_strongest": "<1", "kinetic_energy_and_motion": "O 58%, P 41%"}, {"frequency_cm-1": 463, "symmetry": "A", "area_percent_of_strongest": 27, "kinetic_energy_and_motion": "O 80%, P 19%"}, {"frequency_cm-1": 466, "symmetry": "B3", "area_percent_of_strongest": 1, "kinetic_energy_and_motion": "O 79%, P 21%"}, {"frequency_cm-1": 491, "symmetry": "B1", "area_percent_of_strongest": 1, "kinetic_energy_and_motion": "O 65%, P 34%"}, {"frequency_cm-1": 496, "symmetry": "B3", "area_percent_of_strongest": 1, "kinetic_energy_and_motion": "O 76%, P 24%"}, {"frequency_cm-1": 517, "symmetry": "B3", "area_percent_of_strongest": "<1", "kinetic_energy_and_motion": "O 67%, P 32%"}, {"frequency_cm-1": 526, "symmetry": "B2", "area_percent_of_strongest": "<1", "kinetic_energy_and_motion": "O 69%, P 30%"}, {"frequency_cm-1": 530, "symmetry": "A", "area_percent_of_strongest": 15, "kinetic_energy_and_motion": "O 76%, P 24%"}, {"frequency_cm-1": 555, "symmetry": "B2", "area_percent_of_strongest": "<1", "kinetic_energy_and_motion": "O 72%, P 27%"}, {"frequency_cm-1": 555, "symmetry": "B3", "area_percent_of_strongest": "<1", "kinetic_energy_and_motion": "O 75%, P 25%"}, {"frequency_cm-1": 557, "symmetry": "A", "area_percent_of_strongest": 5, "kinetic_energy_and_motion": "O 73%, P 27%"}, {"frequency_cm-1": 565, "symmetry": "B1", "area_percent_of_strongest": "<1", "kinetic_energy_and_motion": "O 74%, P 26%"}, {"frequency_cm-1": 676, "symmetry": "B3", "area_percent_of_strongest": "<1", "kinetic_energy_and_motion": "P 54%, O 46%"}, {"frequency_cm-1": 682, "symmetry": "A", "area_percent_of_strongest": 60, "kinetic_energy_and_motion": "O 51%, P 49%"}, {"frequency_cm-1": 707, "symmetry": "B2", "area_percent_of_strongest": "<1", "kinetic_energy_and_motion": "P 53%, O 47%"}, {"frequency_cm-1": 741, "symmetry": "A", "area_percent_of_strongest": 2, "kinetic_energy_and_motion": "P 63%, O 37%"}, {"frequency_cm-1": 764, "symmetry": "B1", "area_percent_of_strongest": "<1", "kinetic_energy_and_motion": "P 62%, O 38%"}, {"frequency_cm-1": 804, "symmetry": "B2", "area_percent_of_strongest": "<1", "kinetic_energy_and_motion": "P 68%, O 32%; stretches P–O"}, {"frequency_cm-1": 939, "symmetry": "B1", "area_percent_of_strongest": "<1", "kinetic_energy_and_motion": "O 87%; stretches P–O"}, {"frequency_cm-1": 991, "symmetry": "B3", "area_percent_of_strongest": "<1", "kinetic_energy_and_motion": "O 81%, P 19%; stretches P–O"}, {"frequency_cm-1": 998, "symmetry": "B2", "area_percent_of_strongest": "<1", "kinetic_energy_and_motion": "O 80%, P 20%; stretches P–O"}, {"frequency_cm-1": 1048, "symmetry": "B1", "area_percent_of_strongest": 10, "kinetic_energy_and_motion": "O 78%, P 22%; stretches P–O"}, {"frequency_cm-1": 1050, "symmetry": "A", "area_percent_of_strongest": 31, "kinetic_energy_and_motion": "O 80%, P 20%; stretches P–O"}, {"frequency_cm-1": 1074, "symmetry": "B3", "area_percent_of_strongest": "<1", "kinetic_energy_and_motion": "O 97%; stretches P–O"}, {"frequency_cm-1": 1089, "symmetry": "A", "area_percent_of_strongest": 34, "kinetic_energy_and_motion": "O 82%, P 18%; stretches P–O"}, {"frequency_cm-1": 1105, "symmetry": "B3", "area_percent_of_strongest": "<1", "kinetic_energy_and_motion": "O 70%, P 30%; stretches P–O"}, {"frequency_cm-1": 1131, "symmetry": "B1", "area_percent_of_strongest": 22, "kinetic_energy_and_motion": "O 83%, P 17%; stretches P–O"}, {"frequency_cm-1": 1146, "symmetry": "B1", "area_percent_of_strongest": 2, "kinetic_energy_and_motion": "O 58%, P 42%; stretches P–O"}, {"frequency_cm-1": 1157, "symmetry": "B3", "area_percent_of_strongest": "<1", "kinetic_energy_and_motion": "O 77%, P 23%; stretches P–O"}, {"frequency_cm-1": 1165, "symmetry": "B2", "area_percent_of_strongest": 2, "kinetic_energy_and_motion": "O 65%, P 35%; stretches P–O"}, {"frequency_cm-1": 1174, "symmetry": "B2", "area_percent_of_strongest": "<1", "kinetic_energy_and_motion": "O 68%, P 32%; stretches P–O"}, {"frequency_cm-1": 1201, "symmetry": "A", "area_percent_of_strongest": 100, "kinetic_energy_and_motion": "O 71%, P 29%; stretches P–O"}, {"frequency_cm-1": 1266, "symmetry": "B3", "area_percent_of_strongest": 2, "kinetic_energy_and_motion": "O 55%, P 45%; stretches P–O"}, {"frequency_cm-1": 1273, "symmetry": "B1", "area_percent_of_strongest": "<1", "kinetic_energy_and_motion": "O 55%, P 45%; stretches P–O"}, {"frequency_cm-1": 1276, "symmetry": "A", "area_percent_of_strongest": 50, "kinetic_energy_and_motion": "O 55%, P 45%; stretches P–O"}, {"frequency_cm-1": 1280, "symmetry": "B2", "area_percent_of_strongest": "<1", "kinetic_energy_and_motion": "O 55%, P 45%; stretches P–O"}], "optical_modes_by_where_symmetry_allows_them": {"Raman": "18A", "Raman and infrared": "20B1 + 19B2 + 18B3"}, "mean_electronic_permittivity": 2.65}, "structure": {"cell": {"a": 8.601, "b": 11.269, "c": 7.361}, "sites": [["Pr", "4a", 0.1241, 0, 0], ["P", "4a", 0.7482, 0, 0], ["P", "8c", 0.009, 0.3259, 0.5475], ["O", "4b", 0, 0.6233, 0.25], ["O", "8c", 0.0213, 0.1968, 0.9583], ["O", "8c", 0.1387, 0.3914, 0.0421], ["O", "8c", 0.1527, 0.3731, 0.4631], ["O", "8c", 0.1539, 0.0196, 0.3333]], "relaxed_in": "r²SCAN", "starting_structure": "a measured one from the Crystallography Open Database"}, "ground_state": {"method": "r²SCAN", "program": "our DFT code", "energy_above_hull_meV_per_atom": 0, "magnetic_order_without_4f_moments": "none"}, "notes_on_the_results": {"notes": ["Its lines under 50 cm⁻¹ aren't counted among the strongest, in the shares or in the efficiencies. They lie close to the laser's own line, and their areas go nearly as the inverse square of an unsure frequency. As calculated, and in percent of the strongest line above 50 cm⁻¹, those areas are 7 at 40, 17 at 42 and 1 at 49 cm⁻¹.", "In the vibration at 1201 cm⁻¹, with the largest move of an atom taken as 0.1 Å, the first-order changes of length include −0.04 to +0.14 Å for P–O (1.48 to 1.61 Å long, and changing most at 1.48) and −0.09 to −0.01 Å for Pr–O (2.41 to 2.70 Å long, and changing most at 2.41).", "For the three strongest lines above 50 cm⁻¹, the sites with at least 15% of the kinetic energy are: O4 (43%), P2 (21%) and O2 (16%) in the A line at 1201 cm⁻¹; P2 (30%), O5 (20%) and P1 (20%) in the A line at 682 cm⁻¹; P2 (44%) and O2 (40%) in the A line at 1276 cm⁻¹. An element's sites are numbered in the structure's order.", "Polar modes are given at their transverse frequencies, with only the Raman area that is scattered within about 15 cm⁻¹ of those. Their longitudinal and oblique waves scatter at other frequencies, up to 1363 cm⁻¹, and are left out of the lines, the total and the shares.", "The remaining notes are on the crystal's structure and ground state.", "Learned potentials relaxed some other structures of this formula and put them higher, and DFT didn't calculate them, so one may still be lower."]}, "run_times": {"this_property": ["Our DFT code, r²SCAN DFPT Γ-point phonons, permittivity and Born charges with their ground state (26 atoms, 36 k-points, 48-point k-mesh for the field's response in a reduced basis): 10 min on 16 vCPUs (AMD EPYC).", "Our DFT code, r²SCAN DFPT Raman tensors and χ⁽²⁾ with their ground state (26 atoms, 3×3×3 k-mesh, 4×4×4 k-mesh for the field's response in a reduced basis): 11 min on 16 vCPUs (AMD EPYC).", "Together these used 5.7 vCPU-hours."]}}